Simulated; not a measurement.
{"fragment": "AlH2(Me-amd)", "formula": "AlC4H11N2", "abbreviations": {"Me-amd": "N,N'-dimethylacetamidinate, C4H9N2"}, "face": "Rh(111)", "about": "Part of a network of reactions for the thermal atomic layer deposition of Rh on itself. The slab was cut from the crystal at rev-vdW-DF2's lattice (a = 3.811 Å), and is 6.6 Å thick, with its lowest 50% of atoms held. In rev-vdW-DF2's tests of this slab with Cl, CO and an adatom, a finer k-mesh than the energies' moved an energy of adsorption by up to 0.01 eV (0.6%), a wider cell (where the site was the same) by 0.04 eV (2.1%), and more held layers by 0.06 eV (3.0%), where the percentages are of those energies' mean size. The clean slab has no moment in rev-vdW-DF2, but r²SCAN+rVV10 has a magnetic state that is 3 meV an atom lower, which isn't used.", "method": "Plane-wave PAW DFT. rev-vdW-DF2 made the structures and vibrations, from starts that learned potentials proposed, and r²SCAN+rVV10, optB88-vdW and RPBE are single points on those structures. optB88-vdW is close kin to rev-vdW-DF2, so their agreement shows little, and RPBE has no dispersion, so it binds large fragments too weakly. A star marks what is adsorbed. Each fragment is alone in its cell on a clean face, where a film that grows is crowded and rough. Energies are electronic, with no zero-point energy unless they say so. The slab is Rh64, with its lowest 32 atoms held, in a cell of 1.01 nm² by 25 Å, with a dipole correction. Its k-mesh is 2×2 shifted for structures and 3×3 shifted for energies, which are extrapolated from a Gaussian smearing of 0.2 eV. Each energy had a search for lower electronic states. rev-vdW-DF2's also tested for a magnet, and the other methods have spin only where it found one. Free molecules and solids were relaxed in rev-vdW-DF2 too, in cells and meshes of their own, and each method has one cutoff for them and the slab. Atoms count as bonded within 1.22 times the sum of their covalent radii plus 0.1 Å, and hollows of different stacking aren't told apart. Wavenumbers are with the slab held still, so by the reduced mass the stretch of a bond to one of its atoms is too low, by up to about half where that atom is much the lighter.", "search": "The learned potential PET-MAD relaxed 112 starts, which were made by docking it at random sites. It then tried 96 changes to the lowest. Another learned potential relaxed 144 more starts. DFT relaxed 5 of the proposed structures.", "known_errors": ["Against 9 binding energies of H, O and small molecules on Ru, Rh and Ir, derived from measurements, the mean absolute error was 0.33 eV (29% of the mean size) in rev-vdW-DF2, 0.49 (43%) in r²SCAN+rVV10, 0.33 (29%) in optB88-vdW and 0.29 (25%) in RPBE. In rev-vdW-DF2, all of them were too strong. RPBE's error is mostly that of NH₃ and two alkanes, which it binds too weakly or not at all. In rev-vdW-DF2, 7 differences between them of over 0.2 eV (0.61 on average) were 25% off, and 100% had the right sign. So rev-vdW-DF2 missed our pass mark (0.2 eV and 25%, with differences under 50% off and 85% right in sign). Trends between faces are barely tested. No measured case had a halogen, a precursor or a large ligand, or was on Mo or a compound.", "In all 26 whole reactions that were checked against tabulated enthalpies (of metal halides, carbonyls and RuO₄), all four methods put the way from the gaseous precursor to the film too far uphill, by a mean 1.6 to 1.9 eV a molecule (47% to 57% of the mean size). Their spread doesn't show this error, and how it's shared among the steps is unknown.", "A random 75 early fragments were searched again, about three times as hard and from another seed. In rev-vdW-DF2 that found a state over 0.1 eV lower (3% of a mean formation energy) in 6 of them, by at most 0.8 eV. The larger ones among them had had about 50 to 65 starts on PET-MAD, where later ones have 112."], "first_starts_that_became_something_else_on_PET-MAD": {"AlH(Me-amd)* + H*": 79, "Al(Me-amd)* + 2 H*": 19}, "adsorption_energy_eV": {"reaction": "AlH2(Me-amd)(g) → AlH2(Me-amd)*", "rev-vdW-DF2": -3.66, "r²SCAN+rVV10": -4.17, "optB88-vdW": -3.56, "RPBE": -2.62, "range": "1.55 eV, 44% of their mean size (0.61 eV without RPBE)", "signs": "agree"}, "formation_energy_eV": {"reaction": "Al(solid) + 4 CH4(g) + 2 NH3(g) → AlH2(Me-amd)* + 5.5 H2(g)", "rev-vdW-DF2": 0.45, "r²SCAN+rVV10": 0.59, "optB88-vdW": 0.27, "RPBE": 2.36, "range": "2.09 eV, 228% of their mean size (0.32 eV without RPBE)", "signs": "agree"}, "desorption": {"about": "Whole, by detailed balance with an ideal gas, assuming that every collision sticks with no barrier, on 15 sites a nm². It may react sooner. The adsorbate's atoms vibrate harmonically on a rigid slab, with imaginary modes and those under 50 cm⁻¹ raised to that, which understates the entropy of what is loosely bound.", "°C": [200, 300, 400], "rev-vdW-DF2_zero_point_change_on_adsorbing_eV": -0.01, "free_energy_of_adsorption_at_10_Pa_eV": {"rev-vdW-DF2": [-2.4, -2.15, -1.9], "r²SCAN+rVV10": [-2.92, -2.66, -2.42], "optB88-vdW": [-2.31, -2.06, -1.81], "RPBE": [-1.37, -1.12, -0.87]}, "log10_rate_constant_per_s": {"rev-vdW-DF2": [-21.7, -15.1, -10.5], "r²SCAN+rVV10": [-27.2, -19.6, -14.3], "optB88-vdW": [-20.7, -14.3, -9.8], "RPBE": [-10.7, -6.0, -2.7], "range": [16.5, 13.6, 11.6], "range_without_RPBE": [6.5, 5.3, 4.5]}}, "in_rev-vdW-DF2": {"bonded": "Al to 3 Rh; H to 1 Rh (×2)", "bonds_to_the_slab_Å": {"Al1–Rh(s)": [2.43, 2.43, 2.75], "H17–Rh(s)": [1.61], "H18–Rh(s)": [1.61]}, "own_bonds_Å": {"Al1–N6": 1.92, "C2–N6": 1.44, "Al1–C7": 2.35, "N6–C7": 1.34, "C7–C8": 1.49, "Al1–N12": 1.93, "C7–N12": 1.34, "N12–C13": 1.44}, "bader_charge_e": 1.0, "bader_charges_e": {"Al1": 2.23, "C2": 0.37, "N6": -1.36, "C7": 0.98, "C8": 0.02, "N12": -1.35, "C13": 0.37}, "work_function_eV": {"clean": 5.43, "with_it": 3.7}, "d_band_centre_of_the_bonded_atoms_when_clean_eV": -1.77, "largest_move_of_a_slab_atom_Å": 0.13, "wavenumbers_cm-1": "24 35 41 47 70 81 94 116 137 152 186 248 251 261 264 265 313 427 459 519 558 585 590 800 934 1011 1065 1087 1107 1126 1138 1259 1347 1386 1402 1423 1423 1438 1440 1444 1447 1494 1519 1845 1851 2894 2901 2938 2945 2957 2991 2999 3008 3058", "poses_and_their_eV_above_it_on_the_structures_mesh": [["Al to 3 Rh; H to 1 Rh (×2)", 0.0], ["Al to 3 Rh; N to 1 Rh; H to 1 Rh (×2)", 0.43], ["Al to 3 Rh; N to 1 Rh (×2); H to 1 Rh", 0.48], ["Al to 3 Rh; N to 2 Rh; C to 1 Rh; N to 1 Rh; H to 1 Rh", 0.64]], "structure_Å": "Al1 0.00 0.00 2.02; C2 0.04 2.60 3.90; H3 -0.85 2.88 4.50; H4 0.95 2.85 4.49; H5 0.05 3.21 2.99; N6 0.02 1.21 3.51; C7 0.00 0.17 4.36; C8 0.01 0.31 5.85; H9 -0.01 -0.67 6.35; H10 -0.87 0.89 6.17; H11 0.90 0.86 6.17; N12 -0.02 -0.98 3.68; C13 -0.04 -2.31 4.24; H14 0.85 -2.52 4.86; H15 -0.05 -3.03 3.42; H16 -0.94 -2.49 4.85; H17 -1.97 -0.53 1.62; H18 1.94 -0.57 1.63; Rh(s) -1.41 -0.50 0.11; Rh(s) 1.41 -0.51 0.11; Rh(s) 0.00 1.88 0.01"}, "doubts": ["Some of these results are doubtful; see the notes after them."], "notes_on_the_results": {"doubts": ["It is 0.43 eV higher in rev-vdW-DF2 in the lowest pose found with no bond past the usual limit.", "In DFT 1 of its 5 starts didn't stay whole, and the lowest of those became AlH(Me-amd)* + H*, so this minimum may be a high and short-lived one, whose energy is no guide to how strongly the face binds it."]}, "run_times": ["a search for a fragment's poses with the learned potential PET-MAD (82 atoms): 981 s on 16 vCPUs (Intel Xeon).", "relaxations with a learned potential, and not DFT (82 atoms): 27 s on one shared H100.", "rev-vdW-DF2 relaxation of a slab, 6 runs (64 to 82 atoms): 27 to 301 s each on 16 vCPUs (AMD EPYC, Intel Xeon).", "rev-vdW-DF2 single point on a slab, with a search for lower electronic states, 3 runs (64 to 82 atoms): 18 to 264 s each on 16 vCPUs (AMD EPYC).", "r²SCAN+rVV10 single point on a slab, with a search for lower electronic states, 2 runs (64 to 82 atoms): 101 to 356 s each on 16 vCPUs (AMD EPYC, Intel Xeon).", "optB88-vdW single point on a slab, with a search for lower electronic states, 2 runs (64 to 82 atoms): 40 to 224 s each on 16 vCPUs (AMD EPYC, Intel Xeon).", "RPBE single point on a slab, with a search for lower electronic states, 2 runs (64 to 82 atoms): 29 to 36 s each on 16 vCPUs (AMD EPYC).", "rev-vdW-DF2 force constants of an adsorbate by finite differences in the DFT code, 3 runs (82 atoms): 499 to 598 s each on 16 vCPUs (AMD EPYC)."]}